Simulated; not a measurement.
{"formula": "Ca2NH", "space_group": "Fd-3m", "property": "large polarons", "method": {"name": "r²SCAN, by Fröhlich's model and Feynman's solution of it, from the band masses, the Born charges and the vibrations at Γ", "program": "dft", "known_error": "In our tests on six simple semiconductors and halides, the electrons' coupling lay within 20% of the value that follows from measurements in five (listed by Devreese, arXiv:cond-mat/0004497) and was half of it in CuCl (whose measured phonon we took from memory), and holes, edges of d or f bands and compounds of Pb, Bi or Po weren't tested."}, "notes": ["Masses are in electron masses, at the polar phonons' energy from each band edge, and α is the Fröhlich coupling. The model leaves out short-range forces, which can trap a carrier whatever its α.", "The remaining notes are on the crystal's structure and ground state.", "The gap in r²SCAN is typically 20 to 30% too narrow, by our tests."], "values": {"electron_frohlich_coupling": 2.33, "electron_polaron_binding_meV": 203, "electron_polaron_mass_m_e": 2.6, "hole_frohlich_coupling": 3.99, "hole_polaron_binding_meV": 357, "hole_polaron_mass_m_e": null, "mean_longitudinal_polar_phonon_meV": 84}, "structure": {"origin_choice": 2, "cell": {"a": 10.061}, "sites": [["Ca", "32e", 0.238, 0.238, 0.238], ["N", "16c", 0, 0, 0], ["H", "16d", 0.5, 0.5, 0.5]], "relaxed_in": "r²SCAN", "starting_structure": "a measured one, of the deuterated compound, from the Crystallography Open Database"}, "ground_state": {"method": "r²SCAN", "program": "dft", "energy_above_hull_meV_per_atom": 0, "magnetic_order": "none"}, "notes_on_the_results": {"notes": ["ε∞ is 4.83 and ε₀ is 15.6, and 1/ε∞ − 1/ε₀, as a mean over directions, is 0.143. The longitudinal polar modes that screen most lie between 76 and 104 meV.", "Electrons, at Γ: the conductivity mass is 1.6, and α uses ⟨√m⟩² = 1.6. Summed over the polar modes, α is 2.33, and with a mean phonon of 84 meV the length √(ħ/2mω) is 5.2 Å. That is only a few atomic spacings, so the model's values are rough, and the carrier may well trap itself and hop. The polaron is bound by 203 meV, and its mass is 2.6.", "Holes, at L: the conductivity mass is 6.3, and α uses ⟨√m⟩² = 4.8. Summed over the polar modes, α is 3.99, and with a mean phonon of 84 meV the length √(ħ/2mω) is 3.1 Å. The polaron is bound by 357 meV, and its mass is 19. With the band's anisotropy, the coupling adds to the polaron's mass, to first order, as α = 4.59 would in a round band. By direction and band, the masses run from about 2.6 to 17 or more, so one mass stands for them only roughly. So heavy a carrier, with so short a length, may really be a small polaron, which this model doesn't describe. Many carriers would lie further from the edge than the band was followed, so the conductivity mass and the polaron's mass are rough. The band is no ellipsoid, and by a rough estimate its warping could change the polaron's mass by over a fifth. So the polaron's mass counts as no value. At Γ the valence bands are within 0.05 eV of this edge, which a parabola with that conductivity mass wouldn't be, so the holes' values are rough.", "Each band within 0.12 eV of an edge is calculated out to 0.4 Å⁻¹ from it, and interpolated smoothly between the calculated directions. The conductivity mass is from the carriers' mean squared speed in those bands, by Boltzmann's weights. Their kT is set to two fifths of the phonons' energy, so that a parabolic band's current would be carried at that energy.", "For the coupling and the range of masses, a band is taken as a parabola in each direction, which understates α and the polaron's mass where it flattens further out. Where it doesn't reach the phonons' energy, the parabola is fitted where it comes nearest to that, and is rough. In the coupling, a split-off band counts by its Boltzmann factor at 300 K, or is left out if it's over 0.04 eV away and flat in some direction. A polaron's mass is the conductivity mass times the factor that Feynman's whole solution gives for the ellipsoid that best fits its band."]}, "run_times": {"this_property": ["r²SCAN DFPT Γ-point phonons, permittivity and Born charges with their ground state (16 atoms, 4×4×4 k-mesh, further k-points of its own for the field's response): 4 s on one H100 GPU.", "r²SCAN single point with band energies, 2 runs (16 atoms, 4×4×4 k-mesh): 15 s (bands at 35 k-points) and 20 s (bands at 49 k-points) on 4 vCPUs (AMD EPYC).", "r²SCAN single point with band energies (16 atoms, 4×4×4 k-mesh, bands at 169 k-points): 24 s on 4 vCPUs (Intel Xeon).", "Together these used 3.9 vCPU-minutes and 4 s of an H100."]}}